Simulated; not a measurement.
{"formula": "YMn2PN", "space_group": "Cmcm", "property": "orbital make-up of the electronic states", "method": {"name": "r²SCAN, with Löwdin's projections of the states", "program": "our DFT code", "known_error": "In our tests on 61 crystals, our DFT code and VASP agreed within 0.05 eV on a centre and 1 point on a share nine times in ten, but another choice of orbitals often changes a share by 10 to 60% of itself, and typically moves a centre by 0.1 eV, or by 0.3 for an early metal's d and 0.7 for a metal's p."}, "notes": ["Our DFT code projects the states on free atoms' orbitals, made orthogonal by Löwdin's method, and our own script averages over energy, so counts and shares are approximate.", "A shell's centre is the mean energy of the middle 80% of its filled states, over all its element's atoms, and its marks are the means around their 10% and 90% points. Its count includes its share of the bonds, so a formally empty shell has one too.", "What a shell has below the lowest energy that is counted, as in the 2s bands of N, O and F, is left out, so its count can be short.", "Energies are from the Fermi level, and states are counted down to −12 eV. A shell may have gaps between its marks, so its centre is a mean and needn't be a level. Weight in a distant band can pull a mark far out, and the centre too.", "Densities of states are of both spins, and are converged to about 5%, except beside narrow peaks and in dips. Those at the Fermi level are averaged over about 0.1 eV, so beside a steep edge they take in its tail.", "The rest of the states lies in shells that aren't named, such as most elements' outer s, or in no orbital, as between the atoms. Most metals' empty p shells aren't projected on, so their neighbours' counts and shares take in part of that weight.", "The d shell of Y is wide enough to take in part of the neighbours' states, so its weight in the filled states and at the Fermi level can be too high.", "The remaining notes are on the crystal's structure and ground state.", "r²SCAN can give a metal moments that are too large, or that the real one lacks, and can choose the wrong order."], "values": {"filled_shells": {"Y 4d": {"electrons_per_atom": 1.8, "centre_eV": -3.32, "lower_mark_eV": -6.6, "upper_mark_eV": -0.8}, "Mn 3d": {"electrons_per_atom": 5.7, "centre_eV": -2.76, "lower_mark_eV": -5.3, "upper_mark_eV": -0.8}, "P 3p": {"electrons_per_atom": 4.0, "centre_eV": -4.57, "lower_mark_eV": -6.4, "upper_mark_eV": -1.4}, "N 2p": {"electrons_per_atom": 4.2, "centre_eV": -4.52, "lower_mark_eV": -5.9, "upper_mark_eV": -1.9}}, "states_at_the_fermi_level_per_eV_per_atom": 0.42, "mean_states_per_eV_per_atom_in_ranges_from_the_fermi_level": {"−1.5 to 0 eV": 0.6, "−0.3 to 0 eV": 0.43, "0 to 0.3 eV": 0.29, "0 to 1.5 eV": 0.38}, "shares_at_the_fermi_level_percent": {"Mn 3d": 66, "Y 4d": 14, "P 3p": 7, "N 2p": 4, "the rest": 9}, "states_at_the_fermi_level_per_eV_per_atom_of_its_element": {"Y 4d": 0.29, "Mn 3d": 0.7, "P 3p": 0.14, "N 2p": 0.075}}, "structure": {"cell": {"a": 3.556, "b": 11.202, "c": 6.991}, "sites": [["Y", "4c", 0, 0.4617, 0.25], ["Mn", "8f", 0, 0.1651, 0.0558], ["P", "4c", 0, 0.739, 0.25], ["N", "4a", 0, 0, 0]], "relaxed_in": "r²SCAN", "starting_structure": "a calculated one, made by putting other elements into a structure from the Materials Project or the Crystallography Open Database and relaxing it with the learned potential PET-OMat"}, "ground_state": {"method": "r²SCAN", "program": "our DFT code", "energy_above_hull_meV_per_atom": 0, "magnetic_order": "antiferromagnetic"}, "notes_on_the_results": {"notes": ["Within 1.5 eV of the Fermi level the density of states, per eV and atom and averaged over about 0.1 eV, is highest (1.13) at the lower end of that range. Within 1.5 eV of the Fermi level it is lowest (0.13) at +0.65 eV."]}, "run_times": {"this_property": ["Our DFT code, r²SCAN single point with density of states (20 atoms, 200 k-points, 1,080-point k-mesh for the density of states, spin-polarised): 2.5 min on 16 vCPUs (AMD EPYC)."]}}